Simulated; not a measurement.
{"formula": "Rh", "space_group": "Fm-3m", "property": "dilute substitutional solute", "of": {"solute": "Ti"}, "method": {"name": "r²SCAN supercell, relaxed in a fixed cell and corrected for its strain", "program": "dft", "known_error": "In pure non-magnetic metals, plain r²SCAN missed 22 measured heats of solution by 0.13 eV on average and up to 0.5, 32 changes of volume by 0.6 Å³ and up to 3.8, with transition metals' the worst, and 18 bindings with a vacancy by 0.07 eV and up to 0.2, and all three heats at saturation were 0.3 to 0.7 eV too high."}, "notes": ["One atom of Ti took the place of one of Rh in a supercell of 48 atoms that repeats every 9.3 Å, and the atoms were relaxed in the fixed cell.", "No site between the atoms was calculated. Each relaxation kept its starting symmetry, so a lower form with less would have been missed. Zero-point motion and the entropy of vibrations are left out."], "values": {"replaces": "Rh", "heat_of_solution_from_its_element_eV": -2.62, "heat_of_solution_at_saturation_eV": 0.21, "change_of_volume_Å3_per_solute_atom": 1.0, "strongest_binding_with_a_neighbouring_vacancy_eV": -0.15}, "structure": {"cell": {"a": 3.8}, "sites": [["Rh", "4a", 0, 0, 0]], "relaxed_in": "r²SCAN", "starting_structure": "a measured one from the Crystallography Open Database"}, "ground_state": {"method": "r²SCAN", "program": "dft", "energy_above_hull_meV_per_atom": 0, "magnetic_order": "none"}, "notes_on_the_results": {"notes": ["Its heat of solution is −2.62 eV, counted from ω-Ti (space group P6/mmm, lower in r²SCAN than its usual form), so dissolving it gives off heat. At saturation the heat is 0.21 eV, with a chemical potential, counted from the element at 0 K, of −2.83 eV for Ti, in equilibrium with solid TiRh₇ from Alexandria. That heat depends on how stable solid TiRh₇ really is, for which only a predicted structure was used. The higher that is, the less dissolves.", "Relaxing moves the nearest atoms: 12 Rh by 0.02 Å inwards on average. By the cell's stress and the host's bulk modulus, each atom of Ti would swell the crystal by 1.0 Å³, or 8% of a mean atom's volume. The Ti has next to no moment.", "Its binding energy with a vacancy of Rh at 2.69 Å is −0.15 eV, so they repel. There the Ti moves 0.09 Å towards the empty site. That is counted from the solute and the vacancy in cells of their own, with every cell corrected for its strain."]}, "run_times": {"this_property": ["Choice of a supercell: 4 s on 16 vCPUs (AMD EPYC).", "r²SCAN single point, 3 runs (1 atom, 12,096 k-points): 37 to 44 s each on 4 vCPUs (AMD EPYC), summing to 2.0 min.", "r²SCAN single point, 7 runs: from 53 s (48 atoms, 3×3×3 k-mesh, spin-polarised) to 3.9 min (47 atoms, 252 k-points) on 16 vCPUs (AMD EPYC), summing to 14 min.", "r²SCAN relaxation in a fixed cell, 6 runs (3×3×3 k-mesh): from 27 s (48 atoms, 4 steps) to 77 s (47 atoms, 5 steps) on 16 vCPUs (AMD EPYC), summing to 5.2 min.", "Together these used 5.4 vCPU-hours.", "Its runs, timed or not, include those on the perfect crystal, but not any shared ones behind its elements' energies and its competing phases."]}}